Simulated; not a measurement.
{"formula": "C13H14Cl2N2Pb", "space_group": "P2_1/m", "property": "electric field gradients and quadrupole couplings", "method": {"name": "r²SCAN+rVV10", "program": "dft", "known_error": "In our tests on 74 crystals, 83 quadrupole couplings of various elements lay typically 10% from the measured ones, and within 25% four times in five, though small ones can be far off."}, "notes": ["The gradients are for atoms at rest. Vzz is the tensor's principal value of largest size. A coupling is the size of eQVzz/h, for the isotope's tabulated quadrupole moment Q (Stone, IAEA, INDC(NDS)-0833, 2021). A site's number counts its element's sites in the structure's order.", "Spin–orbit coupling is left out, which can move the gradients at and beside Pb. In our tests it moved some heavy elements' by next to nothing, and Bi's in Bi₂Se₃ by over half.", "We haven't compared a gradient at Pb with measurement, so the known error doesn't cover it.", "Our tests had no ²H, and no ¹⁴N in a molecule. Where water or a CH₃, NH₃ or NH₄ group turns, a measured coupling is an average, and can be far smaller.", "The remaining notes are on the crystal's structure and ground state.", "Without spin–orbit coupling, the gap in r²SCAN+rVV10 of a halide of Tl or Pb is typically about 10% too narrow."], "caution": "Some of these results are doubtful; see the notes after them.", "structure": {"cell": {"a": 4.168, "b": 15.192, "c": 11.113, "beta": 101.97}, "sites": [["N", "4f", 0.1415, 0.0779, 0.2365], ["H", "2e", 0.0789, 0.25, 0.8318], ["H", "2e", 0.9031, 0.25, 0.672], ["H", "4f", 0.0919, 0.5747, 0.9456], ["H", "4f", 0.1002, 0.5753, 0.4515], ["H", "4f", 0.3861, 0.1702, 0.6299], ["H", "4f", 0.3612, 0.0706, 0.9309], ["H", "4f", 0.3535, 0.0701, 0.4209], ["H", "4f", 0.5637, 0.1695, 0.7892], ["Pb", "2e", 0.2553, 0.25, 0.2272], ["C", "2e", 0.1342, 0.25, 0.7396], ["C", "4f", 0.0521, 0.5387, 0.8595], ["C", "4f", 0.0533, 0.544, 0.3617], ["C", "4f", 0.158, 0.0838, 0.7371], ["C", "4f", 0.2033, 0.0415, 0.8507], ["C", "4f", 0.1953, 0.0362, 0.3448], ["C", "4f", 0.3316, 0.1678, 0.7221], ["Cl", "2e", 0.6672, 0.25, 0.0407], ["Cl", "2e", 0.8634, 0.25, 0.4124]], "relaxed_in": "r²SCAN+rVV10", "starting_structure": "a measured one from the Crystallography Open Database"}, "values": {"sites": {"N": {"Vzz_1e21_V_per_m2": -7.69, "asymmetry": 0.19, "isotope": "14N", "quadrupole_coupling_size_MHz": 3.8, "highest_NQR_line_MHz": 3.03}, "H1": {"Vzz_1e21_V_per_m2": 2.66, "asymmetry": 0.04, "isotope": "2H", "quadrupole_coupling_size_MHz": 0.184, "highest_NQR_line_MHz": 0.14}, "H2": {"Vzz_1e21_V_per_m2": 2.74, "asymmetry": 0.04, "isotope": "2H", "quadrupole_coupling_size_MHz": 0.189, "highest_NQR_line_MHz": 0.144}, "H3": {"Vzz_1e21_V_per_m2": 2.77, "asymmetry": 0.08, "isotope": "2H", "quadrupole_coupling_size_MHz": 0.192, "highest_NQR_line_MHz": 0.148}, "H4": {"Vzz_1e21_V_per_m2": 2.81, "asymmetry": 0.06, "isotope": "2H", "quadrupole_coupling_size_MHz": 0.194, "highest_NQR_line_MHz": 0.149}, "H5": {"Vzz_1e21_V_per_m2": 2.69, "asymmetry": 0.04, "isotope": "2H", "quadrupole_coupling_size_MHz": 0.186, "highest_NQR_line_MHz": 0.142}, "H6": {"Vzz_1e21_V_per_m2": 2.83, "asymmetry": 0.06, "isotope": "2H", "quadrupole_coupling_size_MHz": 0.195, "highest_NQR_line_MHz": 0.149}, "H7": {"Vzz_1e21_V_per_m2": 2.8, "asymmetry": 0.08, "isotope": "2H", "quadrupole_coupling_size_MHz": 0.193, "highest_NQR_line_MHz": 0.149}, "H8": {"Vzz_1e21_V_per_m2": 2.71, "asymmetry": 0.04, "isotope": "2H", "quadrupole_coupling_size_MHz": 0.187, "highest_NQR_line_MHz": 0.143}, "Pb": {"Vzz_1e21_V_per_m2": 4.33, "asymmetry": 0.11}, "C1": {"Vzz_1e21_V_per_m2": 1.02, "asymmetry": 0.92}, "C2": {"Vzz_1e21_V_per_m2": 3.11, "asymmetry": 0.7}, "C3": {"Vzz_1e21_V_per_m2": 2.72, "asymmetry": 0.09}, "C4": {"Vzz_1e21_V_per_m2": 4.13, "asymmetry": 0.09}, "C5": {"Vzz_1e21_V_per_m2": 2.71, "asymmetry": 0.15}, "C6": {"Vzz_1e21_V_per_m2": 2.94, "asymmetry": 0.67}, "C7": {"Vzz_1e21_V_per_m2": -0.81, "asymmetry": 0.78}, "Cl1": {"Vzz_1e21_V_per_m2": -4.27, "asymmetry": 0.3, "Vzz_axis": "along b", "isotope": "35Cl", "quadrupole_coupling_size_MHz": 8.43, "highest_NQR_line_MHz": 4.27}, "Cl2": {"Vzz_1e21_V_per_m2": -4.42, "asymmetry": 0.4, "Vzz_axis": "along b", "isotope": "35Cl", "quadrupole_coupling_size_MHz": 8.72, "highest_NQR_line_MHz": 4.48}}}, "ground_state": {"method": "r²SCAN+rVV10", "program": "dft", "energy_above_hull_meV_per_atom": 153, "magnetic_order": "none"}, "notes_on_the_results": {"notes": ["By Löwdin's projections, Cl1's p orbital along the axis of Vzz holds 1.93 electrons, and the two across it 1.82 each on average; Cl2's p orbital along the axis of Vzz holds 1.94 electrons, and the two across it 1.82 each on average. These counts move charge from anions to cations, so they compare only between sites with like neighbours, and to about 0.03 electron. In our tests an imbalance of under 0.2 electron followed the gradient poorly.", "Where the asymmetry is near 1, Vzz's sign and axis say little.", "The remaining notes are on the crystal's structure and ground state.", "The crystal's relaxation moved far from the starting structure.", "Its volume ends 6% smaller than in the measured structure from which it began. The calculation leaves out thermal and zero-point expansion."]}, "run_times": {"this_property": ["r²SCAN+rVV10 single point with electric field gradients (64 atoms, 60 k-points): 27 s on 16 vCPUs (AMD EPYC).", "r²SCAN+rVV10 single point (64 atoms, 60 k-points): 41 s on 16 vCPUs (AMD EPYC).", "Together these used 18 vCPU-minutes."]}}